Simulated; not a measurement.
{"formula": "Sr2ZrTaO6", "space_group": "C2/m", "property": "Bader charges", "method": {"name": "r²SCAN, with Bader's analysis of the density", "program": "our DFT code", "known_error": "In our tests on over 100 crystals, our DFT code's and VASP's mean charges of an element differed by 0.01 e in the median, and by about 0.3 e at most, in perchlorates, where our DFT code's match a calculation with all the electrons."}, "notes": ["A Bader charge is not an oxidation state: in a salt it's usually smaller, and in an alloy it also counts how the atoms share the space.", "Our own script averages the atoms' charges, and gives any maximum of the density on a bond between two like atoms of a non-metal or metalloid to those atoms.", "Electrons between the atoms, as in an electride, count as an atom's unless the density has a maximum there.", "The values leave out spin–orbit coupling."], "structure": {"cell": {"a": 9.946, "b": 5.759, "c": 5.79, "beta": 125.45}, "sites": [["Sr", "4i", 0.2494, 0, 0.7438], ["Zr", "2a", 0, 0, 0], ["Ta", "2d", 0, 0.5, 0.5], ["O", "4i", 0.2561, 0, 0.1942], ["O", "8j", 0.0329, 0.2551, 0.2891]], "relaxed_in": "r²SCAN", "starting_structure": "a calculated one from the Alexandria database"}, "values": {"mean_charges_e": {"Sr": 1.62, "Zr": 2.47, "Ta": 2.76, "O": -1.41}, "mean_basin_volumes_Å3": {"Sr": 16.5, "Zr": 10.4, "Ta": 9.5, "O": 13.7}}, "ground_state": {"method": "r²SCAN", "program": "our DFT code", "energy_above_hull_meV_per_atom": 47, "magnetic_order": "none"}, "notes_on_the_results": {"notes": ["The remaining notes are on the crystal's structure and ground state.", "The crystal's relaxation began in space group P-1 with 10 atoms in the primitive cell, and ended within 0.03 Å of the higher symmetry of space group C2/m."]}, "run_times": {"this_property": ["Our DFT code, r²SCAN single point with Bader charges (10 atoms, 9×9×9 k-mesh): 25 s on 16 vCPUs (AMD EPYC)."]}}